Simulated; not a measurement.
{"formula": "GaCrSbO6", "space_group": "P4_2nm", "property": "Mössbauer parameters", "of": {"nucleus": "121Sb"}, "method": {"name": "r²SCAN", "program": "dft", "known_error": "In our tests its isomer shifts missed 16 measured ones by 0.5 mm/s on average, and its quadrupole couplings missed 83 measured ones of various elements, three of them Sb's, by 10% in the median."}, "notes": ["The parameters are for atoms at rest. Velocities are for the γ ray of 37.13 keV. They are calculated without the U, on the structure and in the magnetic order that r²SCAN+U gave. The coupling is eQVzz, for the ground level's tabulated quadrupole moment Q of −543 mb (Stone, IAEA, INDC(NDS)-0833, 2021).", "The hyperfine field rests on the calculated magnetic order, leaves out its orbital and dipolar parts, and isn't given as a value. At Sb in Pd₂MnSb it was 15% too large (Phys. Rev. C 13, OSTI 7362589).", "The isomer shift is against InSb, from the density at the nucleus by a straight line that is fitted to the measured shifts of 16 sites. In our tests that line put InSb itself at +0.47 mm/s, and not at zero. How well it ranks similar crystals hasn't been tested.", "Spin–orbit coupling is left out, which can move the gradients at and beside Sb. In our tests it moved some heavy elements' by next to nothing, and Bi's in Bi₂Se₃ by over half.", "The gradients are those of the magnetic state, whose order, uneven filling of the orbitals or slight distortion can give a site a gradient or an asymmetry that the structure's symmetry forbids.", "The remaining notes are on the crystal's structure and ground state.", "r²SCAN+U can choose the wrong magnetic order, or give one to a crystal that really has none."], "caution": "The crystal's structure or ground state is in some doubt; see the notes after the results.", "structure": {"cell": {"a": 4.528, "c": 9.055}, "sites": [["Ga", "2a", 0, 0, 0], ["Cr", "2a", 0, 0, 0.3319], ["Sb", "2a", 0, 0, 0.6651], ["O", "4c", 0.1921, 0.1921, 0.1686], ["O", "4c", 0.1942, 0.1942, 0.4945], ["O", "4c", 0.2029, 0.2029, 0.8325]], "relaxed_in": "r²SCAN+U (U = 1 eV on Cr)", "starting_structure": "a calculated one from the Alexandria database"}, "values": {"sites": {"Sb": {"isomer_shift_mm_per_s": 8.03, "quadrupole_coupling_mm_per_s": -1.98, "Vzz_1e21_V_per_m2": 4.52, "asymmetry": 0.26, "Vzz_axis": "at right angles to c", "contact_hyperfine_field_T": null}}}, "ground_state": {"method": "r²SCAN+U", "program": "dft", "energy_above_hull_meV_per_atom": 27, "magnetic_order": "antiferromagnetic", "kind_of_order_is_decided_in_this_method": false}, "notes_on_the_results": {"notes": ["At Sb the calculation gives a contact hyperfine field of size 17.4 T.", "By Löwdin's projections, Sb's valence shell holds 0.98 s and 1.73 p electrons, of which the p orbital along the axis of Vzz holds 0.57 electrons, and the two across it 0.58 each on average. These counts move charge from anions to cations, so they compare only between sites with like neighbours, and to about 0.03 electron. In our tests an imbalance of under 0.2 electron followed the gradient poorly. In a few test crystals an s electron was worth about −19 mm/s of shift, and a p electron +1.", "The remaining notes are on the crystal's structure and ground state.", "The magnetic order is undecided, since the lowest states are too close to rank with confidence.", "The gap depends on the order: in r²SCAN+U and on the same k-points, another state, with a net moment of 2.0 μB per formula unit, has a gap that is 0.29 eV narrower.", "The electrons with a U may settle in several states, and this is the lowest that a search found in this cell.", "In our tests on oxides of tetravalent or pentavalent Cr, so narrow a gap in r²SCAN with a U was typically a quarter of HSE06's. So it may be several times too narrow, though the only one that we could set against measurement was too wide."]}, "run_times": {"this_property": ["r²SCAN single point (36 atoms, 32 k-points, spin-polarised): 2.8 min on 4 vCPUs (Intel Xeon).", "r²SCAN single point, 2 runs (36 atoms, 100 k-points, spin-polarised): 57 to 58 s each on 16 vCPUs (AMD EPYC).", "r²SCAN single point with electric field gradients (36 atoms, 100 k-points, spin-polarised): 62 s on 16 vCPUs (AMD EPYC).", "Together these used 58 vCPU-minutes."]}}